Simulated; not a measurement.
{"formula": "Eu3In2P4", "space_group": "Pnnm", "property": "relaxed structure and ground state", "method": {"name": "r²SCAN+D3", "program": "dft", "in_general": "The crystal is relaxed with density functional theory in a plane-wave PAW code, using r²SCAN+D3, with spin. That is r²SCAN, a meta-GGA functional, with the D3(BJ) correction for dispersion forces. DFT starts from a learned potential's guess (PET-MAD or PET-OMat) where that lies near the starting structure, and from the starting structure too where the guess goes far. A few collinear magnetic orders are tried wherever a moment survives, and the relaxation keeps the starting symmetry unless such an order lowers it. All this is at 0 K, for perfectly ordered crystals, without zero-point energy, spin–orbit coupling or a Hubbard U. D3 adds an attraction between pairs of atoms, whose strength goes by their elements and their numbers of neighbours. It is used with Becke–Johnson damping and without its three-body term. D4 has one, but its pair terms differ too, since they depend on charges and have other fitted numbers. In the binding between layers, chains or molecules, that difference outweighed the triples in about half of 38 crystals that we compared. For some elements the pairs' strength can change abruptly with the number of neighbours, which put steps of up to 75 meV per atom in the energies of their measured crystals as we scaled the cells. Such steps turned up with Cr, Mn, Fe, Co, Ni, Ge, Mo, Tc, Ru, Pd, In, Sn, W, Re, Tl and Pb, though seldom with some of them.", "caveats": ["r²SCAN can make the volume of a compound of divalent Eu 5% too small. It also binds trivalent Eu too weakly, by about 0.6 eV for each Eu atom beyond its usual error, in our test against measurement."]}, "notes": ["r²SCAN can make the volume of a compound of divalent Eu 5% too small. It also binds trivalent Eu too weakly, by about 0.6 eV for each Eu atom beyond its usual error, in our test against measurement.", "The dispersion term of r²SCAN+D3 can change abruptly with an atom's number of neighbours. As we scaled measured crystals' cells, this put steps of up to 5 meV per atom in the energies of some with In. We didn't check this crystal or its elements' references for such a step. One could make its cell and energy wrong."], "values": {"volume_Å3_per_atom": 24.71, "density_g_per_cm3": 6.04, "formation_energy_eV_per_atom": -1.064, "band_gap_eV": 0.0, "magnetic_order": "ferromagnetic", "net_spin_moment_μB_per_formula_unit": 20.97, "largest_atomic_spin_moment_μB": 6.8}, "structure": {"cell": {"a": 6.547, "b": 15.924, "c": 4.265}, "sites": [["Eu", "2a", 0, 0, 0], ["Eu", "4g", 0.2902, 0.1975, 0], ["In", "4g", 0.1422, 0.4114, 0], ["P", "4g", 0.2307, 0.8299, 0], ["P", "4g", 0.247, 0.5692, 0]], "relaxed_in": "r²SCAN+D3", "starting_structure": "a measured one from the Crystallography Open Database", "before_relaxation": {"space_group": "Pnnm", "cell": {"a": 6.699, "b": 16.097, "c": 4.271}, "sites": [["Eu", "2a", 0, 0, 0], ["Eu", "4g", 0.2901, 0.1985, 0], ["In", "4g", 0.1376, 0.4138, 0], ["P", "4g", 0.2395, 0.8324, 0], ["P", "4g", 0.2425, 0.5687, 0]]}}, "measured": ["Measured at 90 K: a = 6.699 Å, b = 16.097 Å and c = 4.271 Å (Jiang et al., Inorganic Chemistry, 2005; COD 4309280). The relaxed volume is 3.5% smaller. In the measured cell, the relaxed fractional coordinates put every atom within 0.08 Å of its measured place."], "notes_on_the_results": {"notes": ["Relaxed Eu₃In₂P₄: space group Pnnm, 18 atoms in the primitive cell, 24.71 Å³ per atom, 6.04 g/cm³", "Neighbours: Eu1 has 6 P (4 at 2.92 and 2 at 3.10 Å), 4 In at 3.47 Å and 2 Eu at 3.67 Å [EuP₆ octahedron, angles 86 to 94°]. Eu2 has 6 P at 2.96 to 3.44 Å, 3 In (1 at 3.54 and 2 at 3.59 Å) and 1 Eu at 3.67 Å [EuP₆ octahedron, uneven bonds, angles 80 to 98°]. In has 4 P (1 at 2.57, 1 at 2.60 and 2 at 2.63 Å), 1 In at 3.38 Å and 5 Eu (2 at 3.47, 1 at 3.54 and 2 at 3.59 Å) [InP₄ tetrahedron, angles 98 to 113°]. P1 has 2 In at 2.63 Å (108° apart) and 5 Eu at 3.00 to 3.44 Å. P2 has 2 In at 2.57 and 2.60 Å (82° apart) and 4 Eu (2 at 2.92 and 2 at 2.96 Å).", "Formation energy: −1.064 eV per atom, from distorted bcc Eu (space group Cmme, antiferromagnetic in r²SCAN+D3), fcc In (space group Fm-3m, not its usual form) and black P (space group Cmce; measured enthalpies usually start from red P or else from white P, which lies higher).", "Magnetism: ferromagnetic, with a net moment of 20.97 μB per formula unit (μ₀M = 1.099 T). The moments within atomic spheres, whose radii are about 0.4 of each atom's shortest bond and so grow with it, are Eu1 6.73, Eu2 6.80, P1 −0.03, P2 −0.05 μB.", "This is the lowest state found from ten collinear starts. On the structure relaxed from parallel spins, rougher runs with fewer k-points give the states these energies in meV per Eu, by the share of pairs that are opposed: parallel, 0; half of Eu1–Eu2 at 3.67 Å, none of Eu2–Eu2 at 4.25 Å and half of Eu1–Eu2 at 5.61 Å, +10.0; none of Eu1–Eu2 at 3.67 Å, all of Eu2–Eu2 at 4.25 Å and none of Eu1–Eu2 at 5.61 Å, +11.9; all of Eu1–Eu2 at 3.67 Å, none of Eu2–Eu2 at 4.25 Å and all of Eu1–Eu2 at 5.61 Å, +18.4. With the full k-points, and relaxed only where that promised a gain, the best other state lies 9.9 meV per Eu higher. The list leaves out further states, from +17.7 up.", "Band gap (r²SCAN+D3): none, as the valence and conduction bands overlap, by at least 0.12 eV. The density of states at the Fermi level, averaged over about 0.1 eV, is 0.13 per eV per atom. Its spin polarisation is 72%, in favour of the majority spin. It isn't a half-metal: the minority spin has a gap of 1.19 eV, but the Fermi level lies 0.06 eV above it. But r²SCAN puts europium's filled 4f states too high, which often closes a gap, and makes what is said of the two spins unreliable. The electrons here nearly fill whole bands, so the real crystal may well be a semiconductor."], "on_the_method": {"caveats": ["The density of states at the Fermi level, averaged over about 0.1 eV, is 0.13 per eV per atom. Its spin polarisation is 72%, in favour of the majority spin. It isn't a half-metal: the minority spin has a gap of 1.19 eV, but the Fermi level lies 0.06 eV above it. But r²SCAN puts europium's filled 4f states too high, which often closes a gap, and makes what is said of the two spins unreliable."]}}, "run_times": {"this_calculation": ["r²SCAN+D3 single point (18 atoms, 24 k-points, spin-polarised): 22 s on 4 vCPUs (AMD EPYC).", "r²SCAN+D3 single point, 14 runs (spin-polarised): from 12 s (18 atoms, 80 k-points, light settings) to 97 s (72 atoms, 32 k-points, light settings) on 16 vCPUs, summing to 7.8 min.", "r²SCAN+D3 relaxation (18 atoms, 84 k-points, spin-polarised, 5 steps): 43 s on 16 vCPUs (Intel Xeon).", "r²SCAN+D3 single point with band energies, 3 runs (18 atoms, 192 k-points, spin-polarised): from 30 s (bands at 17 k-points) to 74 s (bands at 126 k-points) on 16 vCPUs, summing to 2.5 min.", "s-dftd3, D3 dispersion energies at several volumes (18 atoms): 1 s on 4 vCPUs (Intel Xeon).", "Together these used 2.9 vCPU-hours."]}}